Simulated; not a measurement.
{"formula": "NaTmMgCl6", "space_group": "P-31c", "property": "orbital make-up of the electronic states", "method": {"name": "r²SCAN+rVV10, with Löwdin's projections of the states", "program": "our DFT code", "known_error": "In our tests on 61 crystals, our DFT code and VASP agreed within 0.05 eV on a centre and 1 point on a share nine times in ten, but another choice of orbitals often changes a share by 10 to 60% of itself, and typically moves a centre by 0.1 eV, or by 0.3 for an early metal's d and 0.7 for a metal's p."}, "notes": ["Our DFT code projects the states on free atoms' orbitals, made orthogonal by Löwdin's method, and our own script averages over energy, so counts and shares are approximate.", "A shell's centre is the mean energy of the middle 80% of its filled states, over all its element's atoms, and its marks are the means around their 10% and 90% points. Its count includes its share of the bonds, so a formally empty shell has one too.", "Energies are from the valence-band top, and states are counted down to −17 eV. A shell may have gaps between its marks, so its centre is a mean and needn't be a level. Weight in a distant band can pull a mark far out, and the centre too.", "The shares of the highest filled and the lowest empty state are means over any states that are degenerate with them. Those within 0.3 eV can differ, since a flatter band nearby can outweigh that state.", "The rest of the states lies in shells that aren't named, such as most elements' outer s, or in no orbital, as between the atoms. Most metals' empty p shells aren't projected on, so their neighbours' counts and shares take in part of that weight.", "The d shell of Tm is wide enough to take in part of the neighbours' states, so its weight in the filled states can be too high.", "The remaining notes are on the crystal's structure and ground state.", "Tm is calculated as trivalent, with its 4f electrons held in the core, so their moment and levels are left out. Its PAW file is pslibrary's, regenerated with an added f projector that was set by agreement with VASP.", "Tm's empty 4f level may really lie below the conduction band, and narrow the gap.", "The gap in r²SCAN+rVV10 is usually too narrow, unless a real 4f level lies inside it."], "values": {"filled_shells": {"Tm 5d": {"electrons_per_atom": 1.7, "centre_eV": null, "lower_mark_eV": null, "upper_mark_eV": -0.9}, "Cl 3p": {"electrons_per_atom": 5.6, "centre_eV": -1.3, "lower_mark_eV": -2.6, "upper_mark_eV": -0.3}}, "shares_within_0.3_eV_of_the_valence_band_top_percent": {"Cl 3p": 99, "Tm 5d": 1, "the rest": 1}, "shares_within_0.3_eV_of_the_conduction_band_bottom_percent": {"Tm 5d": 77, "Cl 3p": 8, "the rest": 15}, "shares_of_the_highest_filled_state_percent": {"Cl 3p": 100}, "shares_of_the_lowest_empty_state_percent": {"Tm 5d": 77, "Cl 3p": 7, "the rest": 16}}, "structure": {"cell": {"a": 6.516, "c": 12.044}, "sites": [["Na", "2b", 0, 0, 0], ["Tm", "2c", "1/3", "2/3", 0.25], ["Mg", "2d", "2/3", "1/3", 0.25], ["Cl", "12i", 0.0106, 0.3598, 0.6312]], "relaxed_in": "r²SCAN+rVV10", "starting_structure": "a calculated one from the Alexandria database"}, "ground_state": {"method": "r²SCAN+rVV10", "program": "our DFT code", "energy_above_hull_meV_per_atom": 0, "magnetic_order_without_4f_moments": "none"}, "notes_on_the_results": {"notes": ["Part of Tm 5d lies far down, among the s bands, which pull its lower mark down to −13.5 eV, and can pull its centre too, which comes out at −3.76 eV, so neither is given as a value."]}, "run_times": {"this_property": ["Our DFT code, r²SCAN+rVV10 single point with density of states (18 atoms, 75 k-points, 500-point k-mesh for the density of states): 13 s on 16 vCPUs (AMD EPYC)."]}}